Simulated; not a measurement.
{"material": "amorphous Pb₅₀Ba₄₀Bi₁₀ oxide", "nominal_atomic_percent": {"Ba": 19.51, "Bi": 4.88, "O": 51.22, "Pb": 24.39}, "how_its_cells_were_made": "The learned potential PET-MAD-S 1.6 cooled 6 melts of about 100 atoms (starting temperature 3900 to 4500 K) at 86 to 98 K/ps, with its pressure corrected to DFT's, to 45% of their starting temperature, and then to 300 K in a few ps. VASP, in r²SCAN+rVV10 without spin, then relaxed each glass's atoms and volume at 0 K. Springs kept the hot anions from pairing. So fast a quench leaves more disorder than a real glass has, and the composition may really crystallise or unmix.", "cell": "Number 2 of 6. One cell's values scatter about the glass's.", "atoms_in_the_cell": {"Ba": 19, "Bi": 6, "O": 52, "Pb": 24}, "structure": {"method": "A learned potential's quench, last relaxed in r²SCAN+rVV10 by our DFT code.", "cubic_cell_side_angstrom": 13.061, "positions_angstrom": {"Ba": [[5.79, 12.69, 10.75], [0.33, 10.87, 3.81], [7.93, 1.95, 8.55], [2.72, 2.85, 8.42], [11.58, 7.84, 6.44], [6.21, 6.24, 2.62], [9.88, 5.48, 9.84], [2.82, 4.22, 2.27], [6.88, 8.14, 12.08], [0.53, 1.15, 0.24], [4.05, 10.43, 5.59], [12.95, 5.75, 0.3], [11.29, 0.04, 9.58], [5.17, 9.73, 2.18], [5.42, 3.4, 5.15], [1.3, 6.37, 9.36], [11.21, 11.16, 0.16], [3.06, 12.84, 2.79], [10.77, 0.41, 3.05]], "Bi": [[7.84, 7.91, 7.91], [9.45, 4.88, 1.19], [5.03, 0.59, 7.03], [1.77, 12.61, 9.66], [7.25, 0.06, 4.2], [4.96, 6.98, 5.78]], "O": [[12.27, 0.03, 5.04], [2.85, 10.14, 3.22], [10.98, 5.62, 7.66], [5.66, 2.1, 11.62], [5.3, 8.35, 4.3], [10.84, 2.79, 9.26], [12.27, 7.15, 11.07], [2.2, 12.21, 5.23], [11.75, 8.36, 0.81], [11.12, 5.61, 2.32], [3.18, 0.04, 11.59], [3.67, 4.93, 9.61], [3.69, 5.81, 4.56], [6.48, 9.51, 7.9], [7.38, 4.22, 9.87], [8.7, 10.1, 12.47], [9.42, 12.94, 0.86], [2.18, 8.6, 5.82], [4.87, 7.6, 0.68], [5.76, 7.1, 9.97], [11.19, 10.49, 10.62], [0.33, 12.64, 8.02], [0.86, 1.37, 10.26], [8.31, 6.57, 1.05], [8.73, 8.13, 9.82], [11.5, 0.67, 11.98], [4.47, 11.79, 0.93], [5.33, 0.72, 3.63], [0.89, 4.89, 3.88], [6.32, 12.71, 8.34], [5.07, 10.13, 11.28], [0.11, 8.5, 8.5], [3.5, 1.9, 1.13], [7.49, 11.01, 2.48], [8.67, 0.4, 10.55], [9.22, 9.01, 6.85], [3.39, 0.31, 8.63], [6.68, 11.36, 5.22], [12.73, 12.49, 1.81], [10.44, 5.29, 12.49], [9.93, 11.39, 4.4], [6.5, 5.76, 5.19], [12.45, 10.24, 6.16], [2.98, 3.26, 5.87], [0.37, 4.08, 8.8], [5.46, 3.82, 2.52], [5.36, 2.44, 7.88], [2.5, 5.61, 0.06], [0.17, 3.35, 1.46], [3.11, 7.51, 11.13], [12.82, 8.24, 3.82], [7.07, 1.18, 5.98]], "Pb": [[9.02, 10.4, 10.29], [4.25, 5.67, 11.64], [3.26, 11.03, 12.46], [9.49, 1.43, 12.29], [1.01, 0.71, 6.15], [3.49, 2.21, 11.97], [8.37, 9.85, 4.19], [11.01, 11.84, 6.33], [12.6, 3.13, 10.6], [5.69, 5.19, 8.66], [2.74, 7.85, 0.26], [13.02, 9.21, 10.58], [7.75, 11.26, 7.3], [2.04, 7.97, 3.72], [12.24, 3.78, 3.33], [5.71, 1.87, 1.6], [7.57, 11.81, 0.48], [6.92, 3.8, 11.94], [1.91, 5.1, 5.78], [10.98, 7.89, 2.8], [4.38, 8.82, 9.61], [1.21, 10.06, 7.34], [10.37, 7.74, 12.28], [11.79, 3.68, 7.33]]}}, "density": {"method": "The volume that VASP's r²SCAN+rVV10 gave after the learned potential's quench.", "known_error": "It was 4% from the measured density (root mean square) in 45 oxide glasses and dense films.", "g_per_cm3": 7.21}, "thermal_conductivity": {"method": "Calculated by the harmonic theory of Allen and Feldman, in r²SCAN+rVV10 without spin, by our plane-wave PAW DFT code. That relaxed the cell's atoms again at its volume, to 0.003 eV/Å, and found its force constants by perturbation theory, at 500 eV and Γ. They were interpolated to 4×4×4 wavevectors, with the long-ranged forces of the Born charges. A mode's diffusivity sums its couplings to the others by the heat flux, and we gave that sum's delta function a Gaussian's standard deviation of 0.52 meV, which is four spacings of the lower half of the modes. The modes have Bose–Einstein statistics, and the structure is frozen at every temperature. Anharmonicity, the long free paths of sound waves, any electrons' heat and a film's interfaces are left out.", "known_error": "It usually reads low, and it failed its check on films. For about 55 bulk oxide glasses at room temperature, it gave a median 0.8 of the measured value, and 0.65 to 1.1 for eight in ten. About a quarter of those were measured as diffusivities, which we multiplied by our own heat capacities. For 19 oxide and nitride films the median was 0.8 too, but that range was 0.5 to 1.6, and it predicted the changes between one laboratory's films no better than assuming none. In–Zn and In–Ga–Zn oxides read 0.45 to 0.75, and no oxide of Hf or Zr could be checked. Other temperatures are nearly unchecked, and the cold values can be much lower still, as Si₃N₄'s was at 100 K.", "at_300_k_w_per_m_k": 0.356, "along_x_y_and_z_at_300_k_w_per_m_k": [0.343, 0.346, 0.378], "by_temperature_w_per_m_k": {"100 K": 0.234, "150 K": 0.284, "200 K": 0.318, "250 K": 0.341, "300 K": 0.356, "400 K": 0.373, "500 K": 0.382, "600 K": 0.388}}, "dielectric_response": {"method": "Perturbation theory in r²SCAN+rVV10 by our DFT code, on a shifted 2×2×2 mesh, with the ions' part from the harmonic modes at Γ. One soft mode can dominate that part in a cell.", "known_error": "These weren't themselves checked against measurements. In 356 oxide cells both constants were a median 2% above those of a method in VASP, whose static constant erred by about 25% against measured oxides. That one was 1.6 to 1.8 times too high for five of nine films with much La or Zr, and only 0.4 to 0.6 of the four highest measured constants, those of Nb₂O₅, SrTa₂O₆, LaLuO₃ and a bismuth borate.", "electronic_dielectric_constant": 4.77, "static_dielectric_constant": 16.9, "mean_born_charges_e": {"Ba": 2.75, "Bi": 3.05, "O": -2.49, "Pb": 2.46}}, "run_times": ["r²SCAN+rVV10 relaxation, perturbation theory with a field and Allen–Feldman sums in our DFT code (101 atoms): 2,227 s on 16 vCPUs (AMD EPYC)."]}